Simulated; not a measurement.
{"formula": "LiGa(SeO3)2", "space_group": "I-42d", "property": "orbital make-up of the electronic states", "method": {"name": "r²SCAN, with Löwdin's projections of the states", "program": "our DFT code", "known_error": "In our tests on 61 crystals, our DFT code and VASP agreed within 0.05 eV on a centre and 1 point on a share nine times in ten, but another choice of orbitals often changes a share by 10 to 60% of itself, and typically moves a centre by 0.1 eV, or by 0.3 for an early metal's d and 0.7 for a metal's p."}, "notes": ["Our DFT code projects the states on free atoms' orbitals, made orthogonal by Löwdin's method, and our own script averages over energy, so counts and shares are approximate.", "A shell's centre is the mean energy of the middle 80% of its filled states, over all its element's atoms, and its marks are the means around their 10% and 90% points. Its count includes its share of the bonds, so a formally empty shell has one too.", "What a shell has below the lowest energy that is counted, as in the 2s bands of N, O and F, is left out, so its count can be short.", "Energies are from the valence-band top, and states are counted down to −12 eV, or −17 for Ga 4s. A shell may have gaps between its marks, so its centre is a mean and needn't be a level. Weight in a distant band can pull a mark far out, and the centre too.", "The shares of the highest filled and the lowest empty state are means over any states that are degenerate with them. Those within 0.3 eV can differ, since a flatter band nearby can outweigh that state.", "The rest of the states lies in shells that aren't named, such as most elements' outer s, or in no orbital, as between the atoms. Most metals' empty p shells aren't projected on, so their neighbours' counts and shares take in part of that weight.", "These states are calculated without spin–orbit coupling, which would split Se 4p.", "The remaining notes are on the crystal's structure and ground state.", "The gap in r²SCAN is typically 20 to 30% too narrow, by our tests."], "structure": {"cell": {"a": 10.565, "c": 9.878}, "sites": [["Li", "8d", 0.0645, 0.25, 0.125], ["Ga", "8d", 0.788, 0.25, 0.125], ["Se", "16e", 0.0536, 0.7254, 0.841], ["O", "16e", 0.0726, 0.7061, 0.253], ["O", "16e", 0.0825, 0.2046, 0.7906], ["O", "16e", 0.1596, 0.6827, 0.4978]], "relaxed_in": "r²SCAN", "starting_structure": "a measured one from the Crystallography Open Database"}, "values": {"filled_shells": {"Ga 4s": {"electrons_per_atom": 0.5, "centre_eV": -6.54, "lower_mark_eV": -10.5, "upper_mark_eV": -2.6}, "Ga 4p": {"electrons_per_atom": 0.8, "centre_eV": -4.51, "lower_mark_eV": -8.2, "upper_mark_eV": -1.6}, "Se 4p": {"electrons_per_atom": 2.1, "centre_eV": -4.52, "lower_mark_eV": -6.4, "upper_mark_eV": -0.9}, "O 2p": {"electrons_per_atom": 4.9, "centre_eV": -2.42, "lower_mark_eV": -6.2, "upper_mark_eV": -0.4}}, "shares_within_0.3_eV_of_the_valence_band_top_percent": {"O 2p": 78, "Se 4p": 11, "the rest": 10}, "shares_within_0.3_eV_of_the_conduction_band_bottom_percent": {"Se 4p": 50, "O 2p": 24, "Ga 4s": 6, "Ga 4p": 1, "the rest": 19}, "shares_of_the_highest_filled_state_percent": {"O 2p": 78, "Se 4p": 10, "Ga 4p": 1, "the rest": 11}, "shares_of_the_lowest_empty_state_percent": {"Se 4p": 50, "O 2p": 25, "Ga 4s": 6, "Ga 4p": 1, "the rest": 18}}, "ground_state": {"method": "r²SCAN", "program": "our DFT code", "energy_above_hull_meV_per_atom": 0, "magnetic_order": "none"}, "run_times": {"this_property": ["Our DFT code, r²SCAN single point with density of states (40 atoms, 4×4×4 k-mesh, 8×8×8 k-mesh for the density of states): 99 s on 16 vCPUs (AMD EPYC)."]}}